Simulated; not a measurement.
{"series": "PhEt* (PhEt is ethylbenzene, C8H10), on the clean faces of conductors", "what_changes": "the face", "about": "These values are gathered from the members' own records, and the series may have further members that aren't given here. A pair of members is compared in the methods that have both. The methods disagree on it if two put it in opposite orders, each by more than any stated margin, and it's otherwise too close to tell if one is within that margin. Signs are counted likewise. A percentage is null where the mean size is within the margin. Agreement between methods doesn't show that they're right.", "quantities": [{"quantity": "the energy of PhEt(g) → PhEt*, in eV", "methods_and_checks": ["Plane-wave PAW DFT. rev-vdW-DF2 made the structures and vibrations, from starts that learned potentials proposed, and r²SCAN+rVV10, optB88-vdW and RPBE are single points on those structures. optB88-vdW is close kin to rev-vdW-DF2, so their agreement shows little, and RPBE has no dispersion, so it binds large fragments too weakly. A star marks what is adsorbed. Each fragment is alone in its cell on a clean face, where a film that grows is crowded and rough. Energies are electronic, with no zero-point energy unless they say so. Against 9 binding energies of H, O and small molecules on Ru, Rh and Ir, derived from measurements, the mean absolute error was 0.33 eV (29% of the mean size) in rev-vdW-DF2, 0.49 (43%) in r²SCAN+rVV10, 0.33 (29%) in optB88-vdW and 0.29 (25%) in RPBE. In rev-vdW-DF2, all of them were too strong. RPBE's error is mostly that of NH₃ and two alkanes, which it binds too weakly or not at all. In rev-vdW-DF2, 7 differences between them of over 0.2 eV (0.61 on average) were 25% off, and 100% had the right sign. So rev-vdW-DF2 missed our pass mark (0.2 eV and 25%, with differences under 50% off and 85% right in sign). Trends between faces are barely tested. No measured case had a halogen, a precursor or a large ligand, or was on Mo or a compound."], "members": [{"member": "Mo(110)", "rev-vdW-DF2": -2.65, "r²SCAN+rVV10": -2.95, "optB88-vdW": -2.48, "RPBE": -0.8}, {"member": "Mo(111)", "rev-vdW-DF2": -2.04, "r²SCAN+rVV10": -2.41, "optB88-vdW": -1.88, "RPBE": -0.08}, {"member": "Mo(321)", "rev-vdW-DF2": -2.62, "r²SCAN+rVV10": -3.01, "optB88-vdW": -2.41, "RPBE": -0.84}, {"member": "Ru(0001)", "rev-vdW-DF2": -2.62, "r²SCAN+rVV10": -3.04, "optB88-vdW": -2.38, "RPBE": -0.52}, {"member": "Ru(10-11)", "rev-vdW-DF2": -2.81, "r²SCAN+rVV10": -3.26, "optB88-vdW": -2.56, "RPBE": -0.59}, {"member": "Ru(10-15)", "rev-vdW-DF2": -2.7, "r²SCAN+rVV10": -3.17, "optB88-vdW": -2.55, "RPBE": -0.75}], "agreement": {"margin": 0.05, "all methods but RPBE": {"on_each_member's_sign": {"agree": 6, "disagree": 0}, "on_each_pair's_order": {"agree": 10, "disagree": 2, "too_close_to_tell": 3}}, "all methods": {"on_each_member's_sign": {"agree": 6, "disagree": 0}, "on_each_pair's_order": {"agree": 7, "disagree": 6, "too_close_to_tell": 2}}, "r²SCAN+rVV10 against rev-vdW-DF2": {"on_each_member's_sign": {"agree": 6, "disagree": 0}, "on_each_pair's_order": {"agree": 11, "disagree": 0, "too_close_to_tell": 4}, "mean_difference": -0.4, "mean_absolute_difference_as_percent_of_the_mean_size": 15.5, "mean_absolute_difference_in_changes_between_members_as_percent_of_their_mean_size": 27.2}, "optB88-vdW against rev-vdW-DF2": {"on_each_member's_sign": {"agree": 6, "disagree": 0}, "on_each_pair's_order": {"agree": 10, "disagree": 0, "too_close_to_tell": 5}, "mean_difference": 0.197, "mean_absolute_difference_as_percent_of_the_mean_size": 7.6, "mean_absolute_difference_in_changes_between_members_as_percent_of_their_mean_size": 18.9}, "RPBE against rev-vdW-DF2": {"on_each_member's_sign": {"agree": 6, "disagree": 0}, "on_each_pair's_order": {"agree": 7, "disagree": 4, "too_close_to_tell": 4}, "mean_difference": 1.98, "mean_absolute_difference_as_percent_of_the_mean_size": 76.8, "mean_absolute_difference_in_changes_between_members_as_percent_of_their_mean_size": 71.8}}}]}